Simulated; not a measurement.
{"formula": "Sr2SiSe4", "space_group": "P2_1/m", "property": "effective masses", "method": {"name": "r²SCAN+rVV10 without spin–orbit coupling or phonons, as the bare bands' conductivity masses, averaged over each edge's carriers at 300 K", "program": "The DFT code and BoltzTraP2 26.3.1", "known_error": "In our tests against HSE06 with spin–orbit coupling, r²SCAN's mean masses were 8% off for the electrons of 12 semiconductors and 13% off for the holes of nine, which were mostly too light."}, "notes": ["A carrier's mass is the harmonic mean over directions.", "The distance to the next band is the least at one k-point, among the states within 0.1 eV of the edge.", "Coordinates of k are in the reciprocal axes of the conventional cell.", "The remaining notes are on the crystal's structure and ground state.", "The gap in r²SCAN+rVV10 is typically 20 to 30% too narrow, by our tests."], "caution": "Some of these results are doubtful; see the notes after them.", "values": {"electron_mass_mₑ": 0.75, "electron_masses_by_direction_mₑ": {"at 2° from c": 0.37, "along b": 1.0, "at 2° from the normal to the bc plane": 3.4}, "electron_density_of_states_mass_mₑ": 1.5, "effective_density_of_conduction_states_at_300_K_per_cm3": 4.7e+19, "conduction_bottom_at": "near k = (0.33, 0, 0)", "distance_to_the_next_conduction_band_eV": 0.04, "hole_mass_mₑ": 0.77, "hole_masses_by_direction_mₑ": {"along b": 0.32, "at 18° from [101]": 2.0, "at 5° from [10−1]": 4.4}, "hole_density_of_states_mass_mₑ": 1.1, "effective_density_of_valence_states_at_300_K_per_cm3": 3.1e+19, "valence_top_at": "Γ", "distance_to_the_next_valence_band_eV": 0.19}, "structure": {"cell": {"a": 6.883, "b": 6.933, "c": 8.482, "beta": 108.1}, "sites": [["Sr", "2e", 0.2237, 0.25, 0.0531], ["Sr", "2e", 0.2669, 0.25, 0.5685], ["Si", "2e", 0.7793, 0.25, 0.2009], ["Se", "2e", 0.5873, 0.25, 0.3757], ["Se", "2e", 0.6071, 0.25, 0.9261], ["Se", "4f", 0.003, 0.0035, 0.7389]], "relaxed_in": "r²SCAN+rVV10", "starting_structure": "a calculated one from the Alexandria database"}, "ground_state": {"method": "r²SCAN+rVV10", "program": "dft", "energy_above_hull_meV_per_atom": 0, "magnetic_order": "none"}, "notes_on_the_results": {"notes": ["HSE06 puts the conduction bottom at zone-boundary point k = (0.5, 0, 0), so the electrons' masses may differ from these."]}, "run_times": {"this_property": ["r²SCAN+rVV10 single point with band energies, 6 runs (14 atoms, 24 k-points): from 12 s (bands at 48 k-points) to 43 s (bands at 320 k-points) on 16 vCPUs, summing to 2.3 min.", "r²SCAN+rVV10 single point with band energies (14 atoms, 24 k-points, bands at 1 k-point): 10 s on 4 vCPUs (AMD EPYC).", "BoltzTraP2, band interpolation and Boltzmann transport (14 atoms, 6 bands, 670 irreducible k-points): 31 s on 4 vCPUs (Intel Xeon).", "Together these used 40 vCPU-minutes."]}}